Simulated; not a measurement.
{"formula": "C13H10Br2N2", "space_group": "C2/c", "property": "spin–orbit splittings at the band edges", "method": {"name": "r²SCAN with spin–orbit coupling", "program": "dft", "known_error": "In our tests on 11 semiconductors with no atom heavier than tellurium, r²SCAN's split-off energies were typically 5% under the measured ones (in Carrier and Wei, arXiv:cond-mat/0403409), while its gaps are usually too narrow, and its spin splittings have had only one test against measurement (Sakano et al., arXiv:1205.3005)."}, "notes": ["The bands, and so the gap, were made self-consistent with spin–orbit coupling, with no atom moved.", "The crystal has an inversion, which with time reversal keeps every level twofold, so no band's spins are split.", "Coordinates of k are in the reciprocal axes of the conventional cell.", "The remaining notes are on the crystal's structure and ground state.", "In a crystal of molecules, the gap in r²SCAN+rVV10 was typically 35 to 45% narrower than by G₀W₀ in our tests."], "values": {"r²SCAN_gap_without_the_coupling_eV": 3.53, "r²SCAN_gap_with_the_coupling_eV": 3.47, "valence_top_at": "zone-boundary point k = (1, 0, 0)", "conduction_bottom_at": "zone-boundary point k = (1, 0, 0)", "valence_spin_splitting_meV": 0, "valence_spin_splitting_coefficient_α_eV_Å": 0, "conduction_spin_splitting_meV": 0, "conduction_spin_splitting_coefficient_α_eV_Å": 0}, "structure": {"cell": {"a": 12.76, "b": 10.516, "c": 9.149, "beta": 104.9}, "sites": [["C", "4e", 0, 0.0516, 0.25], ["C", "8f", 0.0283, 0.268, 0.5422], ["C", "8f", 0.0624, 0.1728, 0.7866], ["C", "8f", 0.0805, 0.2576, 0.9292], ["C", "8f", 0.0932, 0.0342, 0.8352], ["C", "8f", 0.106, 0.2224, 0.659], ["C", "8f", 0.2185, 0.2216, 0.6709], ["H", "8f", 0.0265, 0.1143, 0.1718], ["H", "8f", 0.0417, 0.3097, 0.4404], ["H", "8f", 0.1042, 0.0253, 0.9573], ["H", "8f", 0.143, 0.2219, 0.0249], ["H", "8f", 0.1712, 0.0086, 0.8147], ["N", "8f", 0.1882, 0.2826, 0.3096], ["Br", "8f", 0.1332, 0.4329, 0.9052]], "relaxed_in": "r²SCAN+rVV10", "starting_structure": "a measured one from the Crystallography Open Database"}, "ground_state": {"method": "r²SCAN+rVV10", "program": "dft", "energy_above_hull_meV_per_atom": 376, "magnetic_order": "none"}, "notes_on_the_results": {"notes": ["Without the coupling, the valence edge at the zone-boundary point k = (1, 0, 0) has three levels within 158 meV. With it, the second pair of levels there lies 96 meV lower than the first, and the third 204 meV lower. The closest fit to one threefold level has a split-off energy of 111 meV. That doesn't count as a value, since without the coupling another level lies only 34 meV beyond them, and may be among those pairs.", "Without the coupling, the conduction edge isn't a threefold level that lies clear of the other bands, so it gets no split-off energy.", "The remaining notes are on the crystal's structure and ground state.", "Its volume ends 6% smaller than in the measured structure from which it began. The calculation leaves out thermal and zero-point expansion."]}, "run_times": {"this_property": ["r²SCAN single point, 2 runs (54 atoms): 7 s (18 k-points) and 14 s (75 k-points) on 16 vCPUs (AMD EPYC).", "r²SCAN single point with band energies, 2 runs (54 atoms, 18 k-points): 9 s (bands at 13 k-points) and 14 s (bands at 59 k-points) on 16 vCPUs (AMD EPYC).", "r²SCAN+SOC single point with band energies (54 atoms, 18 k-points, with a search for the band edges over many further k-points): 21 s on 16 vCPUs (AMD EPYC).", "Together these used 17 vCPU-minutes."]}}